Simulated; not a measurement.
{"formula": "C18H22N2O4", "space_group": "P-1", "property": "refractive index and optical absorption", "method": {"name": "r²SCAN+rVV10 by independent particles, moved to HSE06's gap, without excitons, local fields, phonons or spin–orbit coupling", "program": "dft", "known_error": "In our tests on three crystals of molecules or rare-gas atoms the refractive index was 6 to 9% too high, partly because their relaxed cells are denser than the measured ones."}, "notes": ["Local fields, which are strong in a molecule or a molecular ion, would lower the index most along its bonds, and can halve the birefringence, though they hardly changed a carbonate's.", "The onsets rest on HSE06's gap, which is too narrow in such crystals, and leave out excitons, which lower a real edge and so take back much of that error, or reverse it. In our two tests, that gap lay 0.3 and 0.4 eV above the measured edge of absorption.", "Coordinates of k are in the reciprocal axes of the conventional cell.", "The remaining notes are on the crystal's structure and ground state.", "In a crystal of molecules, the gap in r²SCAN+rVV10 was typically 35 to 45% narrower than by G₀W₀ in our tests."], "structure": {"cell": {"a": 7.146, "b": 6.985, "c": 8.514, "alpha": 92.52, "beta": 92.26, "gamma": 114.43}, "sites": [["C", "2i", 0.0163, 0.2688, 0.0049], ["C", "2i", 0.0655, 0.5733, 0.4408], ["C", "2i", 0.0893, 0.1249, 0.281], ["C", "2i", 0.1409, 0.8641, 0.9102], ["C", "2i", 0.2214, 0.3339, 0.0615], ["C", "2i", 0.2558, 0.2579, 0.2031], ["C", "2i", 0.2932, 0.6518, 0.4868], ["C", "2i", 0.3915, 0.4765, 0.9676], ["C", "2i", 0.4341, 0.779, 0.3668], ["H", "2i", 0.0227, 0.6831, 0.1065], ["H", "2i", 0.0243, 0.7072, 0.4311], ["H", "2i", 0.032, 0.4914, 0.3235], ["H", "2i", 0.1149, 0.0641, 0.3907], ["H", "2i", 0.301, 0.9197, 0.9527], ["H", "2i", 0.2723, 0.0762, 0.675], ["H", "2i", 0.3327, 0.5192, 0.5095], ["H", "2i", 0.3333, 0.7504, 0.5976], ["H", "2i", 0.3658, 0.4049, 0.847], ["H", "2i", 0.3731, 0.6241, 0.9597], ["H", "2i", 0.4093, 0.2972, 0.254], ["O", "2i", 0.3702, 0.1718, 0.5923], ["O", "2i", 0.3763, 0.831, 0.2455], ["N", "2i", 0.1054, 0.9345, 0.7732]], "relaxed_in": "r²SCAN+rVV10", "starting_structure": "a measured one from the Crystallography Open Database"}, "values": {"refractive_index_at_long_wavelengths": 1.69, "electronic_permittivity": 2.85, "refractive_index_at_589_nm": 1.71, "refractive_index_at_589_nm_by_polarisation": {"at 31° from b": 1.51, "nearly perpendicular to the bc plane": 1.79, "at 29° from c": 1.82}, "birefringence_at_long_wavelengths": 0.279, "birefringence_at_589_nm": 0.302, "abbe_number": 38, "onset_of_direct_absorption_at_1_per_μm_eV": 5.39, "onset_above_band_gap_eV": 0.13, "onset_of_direct_absorption_at_10_per_μm_eV": 5.88, "direct_absorption_at_589_nm_per_μm": 0, "efficiency_of_an_ideal_solar_cell_0.5_μm_thick_by_direct_absorption_percent": 0.0}, "ground_state": {"method": "r²SCAN+rVV10", "program": "dft", "energy_above_hull_meV_per_atom": 138, "magnetic_order": "none"}, "notes_on_the_results": {"notes": ["Every transition is moved up by 1.23 eV, which makes the least direct gap 5.37 eV, as in HSE06. The band gap in HSE06 is 5.27 eV, and without phonons nothing is absorbed between the two.", "The transition across r²SCAN+rVV10's least direct gap, at the zone-boundary point k = (0, 0, 0.5), is weak: its Kane energy 2|p|²/m is 0.16 eV, as a mean over polarisations. The first transition at that point whose mean Kane energy is 1 eV or more lies 0.60 eV higher.", "Some polarisation reaches 1 per μm at 5.37 eV, and at 5.81 eV all of them do, a spread of 0.44 eV. The first polarisation lies at 44° from a and the last at 41° from b, 90° apart. In between, the strongest absorption falls back to 1.8 per μm, at 5.72 eV.", "Up to 12 eV, the mean ε₂, smoothed by 0.1 eV, has peaks of 4.4 at 6.6 eV, 2.1 at 8.4 eV and 1.2 at 9.6 eV.", "The remaining notes are on the crystal's structure and ground state.", "Its volume ends 8% smaller than in the measured structure from which it began. The calculation leaves out thermal and zero-point expansion."]}, "run_times": {"this_property": ["HSE06 single point with band energies (46 atoms, 18 k-points, bands at 6 k-points): 14 s on 16 vCPUs (AMD EPYC).", "r²SCAN+rVV10 single point with independent-particle optics (46 atoms, 48 k-points, 165 bands, k·p interpolation between the k-points): 31 s on 16 vCPUs (AMD EPYC).", "r²SCAN+rVV10 single point with independent-particle optics (46 atoms, 48 k-points, 1 k-point for the optics, 66 empty bands): 20 s on 16 vCPUs (AMD EPYC).", "Together these used 17 vCPU-minutes."]}}